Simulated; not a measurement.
{"formula": "RbTl3Br8", "space_group": "C2/m", "property": "effective masses", "method": {"name": "r²SCAN+rVV10 without spin–orbit coupling or phonons, as the bare bands' conductivity masses, averaged over each edge's carriers at 300 K", "program": "The DFT code and BoltzTraP2 26.3.1", "known_error": "In our tests against HSE06 with spin–orbit coupling, r²SCAN's mean masses were 8% off for the electrons of 12 semiconductors and 13% off for the holes of nine, which were mostly too light."}, "notes": ["A carrier's mass is the harmonic mean over directions.", "The distance to the next band is the least at one k-point, among the states within 0.1 eV of the edge.", "Spin–orbit coupling on its heavy atoms can change the masses markedly.", "Coordinates of k are in the reciprocal axes of the conventional cell.", "The remaining notes are on the crystal's structure and ground state.", "The gap of a halide in r²SCAN+rVV10 is typically 25 to 35% too narrow, by our tests."], "caution": "The crystal's structure or ground state is in some doubt; see the notes after the results.", "values": {"electron_mass_mₑ": 1.4, "electron_masses_by_direction_mₑ": {"along b": 0.67, "at 18° from [101]": 1.9, "at 15° from [10−1]": 7.0}, "electron_density_of_states_mass_mₑ": 2.4, "effective_density_of_conduction_states_at_300_K_per_cm3": 9.5e+19, "conduction_bottom_at": "near k = (0.2, 0, 0.22)", "distance_to_the_next_conduction_band_eV": 0.01, "hole_mass_mₑ": 1.9, "hole_masses_by_direction_mₑ": {"at 3° from [101]": 0.8, "along b": 5.3, "at 6° from [10−1]": 6.4}, "hole_density_of_states_mass_mₑ": 3.2, "effective_density_of_valence_states_at_300_K_per_cm3": 1.4e+20, "valence_top_at": "zone-boundary point k = (0, 0, 0.5)", "distance_to_the_next_valence_band_eV": 0.26}, "structure": {"cell": {"a": 10.537, "b": 7.891, "c": 11.009, "beta": 91.38}, "sites": [["Rb", "2a", 0, 0, 0], ["Tl", "2c", 0, 0, 0.5], ["Tl", "4i", 0.4308, 0, 0.7443], ["Br", "4i", 0.3152, 0, 0.5353], ["Br", "4i", 0.3242, 0, 0.9533], ["Br", "8j", 0.0778, 0.2336, 0.7461]], "relaxed_in": "r²SCAN+rVV10", "starting_structure": "a calculated one from the Alexandria database"}, "ground_state": {"method": "r²SCAN+rVV10", "program": "dft", "energy_above_hull_meV_per_atom": 36, "magnetic_order": "none"}, "notes_on_the_results": {"notes": ["The remaining notes are on the crystal's structure and ground state.", "The crystal's relaxation moved far from the starting structure."]}, "run_times": {"this_property": ["r²SCAN+rVV10 single point with band energies, 5 runs (12 atoms, 18 k-points): from 5 s (bands at 42 k-points) to 68 s (bands at 268 k-points) on 16 vCPUs, summing to 1.9 min.", "r²SCAN+rVV10 single point with band energies (12 atoms, 18 k-points, bands at 1 k-point): 13 s on 4 vCPUs (Intel Xeon).", "BoltzTraP2, band interpolation and Boltzmann transport (12 atoms, 6 bands, 531 irreducible k-points): 4 s on 4 vCPUs (AMD EPYC).", "Together these used 32 vCPU-minutes."]}}